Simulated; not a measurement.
{"formula": "Sc4Ir2ZnGa", "space_group": "R-3m", "property": "electric field gradients and quadrupole couplings", "method": {"name": "r²SCAN", "program": "dft", "known_error": "These runs use's own PAW data, which differ from the ground state's."}, "notes": ["The gradients are for atoms at rest. Vzz is the tensor's principal value of largest size. A coupling is the size of eQVzz/h, for the isotope's tabulated quadrupole moment Q (Stone, IAEA, INDC(NDS)-0833, 2021). A site's number counts its element's sites in the structure's order.", "Spin–orbit coupling is left out, which can move the gradients at and beside Ir. In our tests it moved some heavy elements' by next to nothing, and Bi's in Bi₂Se₃ by over half."], "caution": "Some of these results are doubtful; see the notes after them.", "values": {"sites": {"Sc1": {"Vzz_1e21_V_per_m2": 0.08, "asymmetry": 0.0, "isotope": "45Sc", "quadrupole_coupling_size_MHz": 0.449, "highest_NQR_line_MHz": 0.096}, "Sc2": {"Vzz_1e21_V_per_m2": -0.12, "asymmetry": 0.0, "isotope": "45Sc", "quadrupole_coupling_size_MHz": 0.648, "highest_NQR_line_MHz": 0.139}, "Ir": {"Vzz_1e21_V_per_m2": -0.28, "asymmetry": 0.0, "Vzz_axis": "along c (towards a neighbouring Sc)", "isotope": "191Ir", "quadrupole_coupling_size_MHz": 5.47, "highest_NQR_line_MHz": 2.74}, "Zn": {"Vzz_1e21_V_per_m2": -0.09, "asymmetry": 0.0, "isotope": "67Zn", "quadrupole_coupling_size_MHz": 0.262, "highest_NQR_line_MHz": 0.079}, "Ga": {"Vzz_1e21_V_per_m2": 0.09, "asymmetry": 0.0, "isotope": "69Ga", "quadrupole_coupling_size_MHz": 0.36, "highest_NQR_line_MHz": 0.18}}}, "structure": {"cell": {"a": 4.617, "c": 22.648}, "sites": [["Sc", "6c", 0, 0, 0.1241], ["Sc", "6c", 0, 0, 0.3742], ["Ir", "6c", 0, 0, 0.2502], ["Zn", "3a", 0, 0, 0], ["Ga", "3b", 0, 0, 0.5]], "relaxed_in": "r²SCAN", "starting_structure": "a calculated one from the Alexandria database"}, "ground_state": {"method": "r²SCAN", "program": "dft", "energy_above_hull_meV_per_atom": 27, "magnetic_order": "none"}, "notes_on_the_results": {"notes": ["By Löwdin's projections in the DFT code, Ir's d orbitals hold 8.12 electrons, and dxy + dx²−y² − (dxz + dyz)/2 − dz² is 0.00, with z along the axis of Vzz. These counts move charge from anions to cations, so they compare only between sites with like neighbours, and to about 0.03 electron. A positive imbalance makes Vzz more positive, but uneven p orbitals, which aren't counted, often outweigh it.", "The gradient at Ir is less sure than the known error says.", "At Sc1, Sc2, Zn and Ga, a coarser mesh of k-points may change the gradient by up to a quarter, or by 0.04 × 10²¹ V/m² where it is small."]}, "run_times": {"this_property": ["r²SCAN single point with electric field gradients (8 atoms, 2,916 k-points): 55 s on 4 vCPUs (Intel Xeon).", "r²SCAN single point with electric field gradients on a coarser k-mesh as a check (8 atoms, 1,372 k-points): 31 s on 4 vCPUs (Intel Xeon).", "r²SCAN single point (8 atoms, 784 k-points): 20 s on 4 vCPUs (AMD EPYC).", "Together these used 7.1 vCPU-minutes."]}}